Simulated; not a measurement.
{"formula": "Cu4NiSi2S7", "space_group": "P1", "property": "refractive index and optical absorption", "method": {"name": "r²SCAN by independent particles, moved to HSE06's gap, without excitons, local fields, phonons or spin–orbit coupling", "program": "dft", "known_error": "We have no test on magnets, and in our tests on 54 other crystals with direct gaps over 1.2 eV, it missed the refractive index measured below the gap by 3% on average."}, "notes": ["HSE06 can open a false gap in a magnetic chalcogenide, pnictide or intermetallic compound of V, Cr, Fe, Co or Ni that is really a metal, or make a real gap far too wide: in one of our tests three times the measured one.", "The onsets share the error of HSE06's gap. In our tests on 44 magnetic insulators of 3d metals, HSE06 missed the measured gap, mostly an edge of absorption, by 0.7 eV on average, and was usually too wide.", "The remaining notes are on the crystal's structure and ground state.", "r²SCAN can choose the wrong magnetic order, or give one to a crystal that really has none."], "caution": "Some of these results are doubtful; see the notes after them.", "structure": {"cell": {"a": 5.258, "b": 6.298, "c": 8.15, "alpha": 97.33, "beta": 91.13, "gamma": 114.22}, "sites": [["Cu", "1a", 0, 0, 0], ["Cu", "1a", 0.1305, 0.2939, 0.4272], ["Cu", "1a", 0.4181, 0.8529, 0.2954], ["Cu", "1a", 0.5775, 0.157, 0.7214], ["Ni", "1a", 0.3073, 0.6055, 0.8704], ["Si", "1a", 0.7185, 0.424, 0.1436], ["Si", "1a", 0.8826, 0.7227, 0.5755], ["S", "1a", 0.086, 0.7017, 0.0808], ["S", "1a", 0.2362, 0.0015, 0.507], ["S", "1a", 0.4004, 0.3009, 0.9424], ["S", "1a", 0.559, 0.5695, 0.3618], ["S", "1a", 0.6938, 0.8562, 0.7685], ["S", "1a", 0.8022, 0.1439, 0.2094], ["S", "1a", 0.9749, 0.4463, 0.6493]], "relaxed_in": "r²SCAN", "starting_structure": "a measured one from the Crystallography Open Database"}, "values": {"refractive_index_at_long_wavelengths": 2.88, "electronic_permittivity": 8.29, "refractive_index_at_589_nm": 3.49, "refractive_index_at_589_nm_by_polarisation": {"at 40° from b": 3.13, "at 19° from a": 3.48, "at 33° from c": 3.82}, "birefringence_at_long_wavelengths": 0.101, "birefringence_at_589_nm": 0.692, "abbe_number": null, "onset_of_direct_absorption_at_1_per_μm_eV": 1.61, "onset_above_band_gap_eV": 0.11, "onset_of_direct_absorption_at_10_per_μm_eV": 1.82, "direct_absorption_at_589_nm_per_μm": 29, "efficiency_of_an_ideal_solar_cell_0.5_μm_thick_by_direct_absorption_percent": 27.3}, "ground_state": {"method": "r²SCAN", "program": "dft", "energy_above_hull_meV_per_atom": 4, "magnetic_order": "antiferromagnetic"}, "notes_on_the_results": {"notes": ["Every transition is moved up by 1.32 eV, which makes the least direct gap 1.59 eV, as in HSE06. The band gap in HSE06 is 1.50 eV, and without phonons nothing is absorbed between the two.", "The transition across r²SCAN's least direct gap is weak: its Kane energy 2|p|²/m is 0.02 eV, as a mean over polarisations. No transition at that point up to 3.0 eV higher has a mean Kane energy of 1 eV.", "Some polarisation reaches 1 per μm at 1.59 eV, and at 1.74 eV all of them do, a spread of 0.14 eV. The first polarisation lies nearly perpendicular to the ab plane and the last at 51° from b, 65° apart.", "Up to 9 eV, the mean ε₂, smoothed, has peaks of 9.3 at 2.1 eV and 10 at 5.9 eV.", "Light of 589 nm lies above the direct gap, so the index there is the real part of a complex one, which we haven't tested and which can change fast with the wavelength. The mean index doesn't rise from 656 nm to 486, where it is 3.80 and 2.31, so it has no Abbe number.", "Sunlight (AM1.5G) offers 29.0 mA/cm² above the band gap of 1.50 eV, of which a film 500 nm thick on a mirror, with no reflection at its front, absorbs 24.8 by direct transitions. With only the radiative loss of a perfect absorber with that gap, a film's efficiency would be 27.3%. That is as uncertain as the absorption near the edge.", "The shift exceeds the gap that it corrects, so the strength of the absorption near the edge is uncertain. Where that absorption is strong, the index is uncertain too, even at long wavelengths. In a magnet one shift for all transitions is crude, and those within an ion's own shell, which colour many such crystals, are missing.", "The remaining notes are on the crystal's structure and ground state.", "The crystal's relaxation began in space group C2 with 14 atoms in the primitive cell, and didn't keep that symmetry.", "Calculated moments can open a gap as narrow as this crystal's in one that is really a metal, as r²SCAN's do in TaSe₂, though a real gap may also be wider."]}, "run_times": {"this_property": ["HSE06 single point with band energies (28 atoms, 24 k-points, bands at 2 k-points, spin-polarised): 12 min on 32 vCPUs (Intel Xeon).", "r²SCAN single point with independent-particle optics, 2 runs (28 atoms, 200 k-points, spin-polarised): 3.0 min (1 k-point for the optics, 44 empty bands) and 40 min (107 empty bands) on 16 vCPUs (AMD EPYC).", "Together these used 18 vCPU-hours."]}}